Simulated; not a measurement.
{"formula": "K3La2ScS6", "space_group": "C2/m", "property": "spin–orbit splittings at the band edges", "method": {"name": "r²SCAN with spin–orbit coupling", "program": "dft", "known_error": "In our tests on 11 semiconductors with no atom heavier than tellurium, r²SCAN's split-off energies were typically 5% under the measured ones (in Carrier and Wei, arXiv:cond-mat/0403409), while its gaps are usually too narrow, and its spin splittings have had only one test against measurement (Sakano et al., arXiv:1205.3005)."}, "notes": ["The bands, and so the gap, were made self-consistent with spin–orbit coupling, with no atom moved.", "The crystal has an inversion, which with time reversal keeps every level twofold, so no band's spins are split.", "Coordinates of k are in the reciprocal axes of the conventional cell.", "The remaining notes are on the crystal's structure and ground state.", "The gap in r²SCAN+rVV10 is typically 20 to 30% too narrow, by our tests."], "caution": "Some of these results are doubtful; see the notes after them.", "values": {"r²SCAN_gap_without_the_coupling_eV": 2.68, "r²SCAN_gap_with_the_coupling_eV": 2.65, "valence_top_at": "Γ", "conduction_bottom_at": "zone-boundary point k = (0, 1, 0)", "valence_spin_splitting_meV": 0, "valence_spin_splitting_coefficient_α_eV_Å": 0, "conduction_spin_splitting_meV": 0, "conduction_spin_splitting_coefficient_α_eV_Å": 0}, "structure": {"cell": {"a": 7.142, "b": 12.373, "c": 7.638, "beta": 108.26}, "sites": [["K", "2a", 0, 0, 0], ["K", "4g", 0, 0.3313, 0], ["La", "4h", 0, 0.1665, 0.5], ["Sc", "2d", 0, 0.5, 0.5], ["S", "4i", 0.2598, 0, 0.7048], ["S", "8j", 0.2232, 0.3453, 0.7053]], "relaxed_in": "r²SCAN+rVV10", "starting_structure": "a calculated one from the Alexandria database"}, "ground_state": {"method": "r²SCAN+rVV10", "program": "dft", "energy_above_hull_meV_per_atom": 28, "magnetic_order": "none"}, "notes_on_the_results": {"notes": ["Without the coupling, the valence edge at Γ has three levels within 223 meV. With it, the second pair of levels there lies 71 meV lower than the first, and the third 269 meV lower. The closest fit to one threefold level has a split-off energy of 112 meV. That doesn't count as a value, since without the coupling another level lies only 106 meV beyond them, and may be among those pairs.", "Without the coupling, the conduction edge isn't a threefold level that lies clear of the other bands, so it gets no split-off energy."]}, "run_times": {"this_property": ["r²SCAN single point, 2 runs (12 atoms): 8 s (30 k-points) and 21 s (135 k-points) on 4 vCPUs (Intel Xeon).", "r²SCAN single point with band energies (12 atoms, 30 k-points, bands at 77 k-points): 8 s on 16 vCPUs (Intel Xeon).", "r²SCAN single point with band energies (12 atoms, 30 k-points, bands at 18 k-points): 11 s on 4 vCPUs (Intel Xeon).", "r²SCAN+SOC single point with band energies (12 atoms, 30 k-points, with a search for the band edges over many further k-points): 14 s on 16 vCPUs (Intel Xeon).", "Together these used 8.5 vCPU-minutes."]}}